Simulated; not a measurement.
{"formula": "TaPtS5", "space_group": "Cmcm", "property": "one free layer's structure and bands, and the energy to peel it off the crystal", "method": {"name": "r²SCAN+rVV10", "program": "dft", "known_error": "In our tests its exfoliation energies lay within the wide scatter of measurements for three crystals and 35% under the one measurement for a fourth, and of gapless layers only graphene has been compared, whose work function it put 0.3 eV too low."}, "notes": ["The layer's values leave out spin–orbit coupling.", "The shortest contact between the crystal's layers is S–S.", "The layer was relaxed with about 14 Å of vacuum between its images, keeping its symmetry, and wasn't tested for distortions or unstable vibrations. Its cell is converged to about 0.3% by its stress, with any steps made between relaxations in fixed cells.", "The space group and the ground state are the bulk crystal's, as are the sizes of the errors in the later notes, though their warnings about the method hold for the layer too."], "values": {"exfoliation_energy_meV_per_Å2": 19.3, "exfoliation_energy_meV_per_atom": 63, "layer_band_gap_eV": 0.0, "layer_states_at_fermi_level_per_eV_per_atom": 0.16, "layer_work_function_eV": 6.24, "layer_magnetic_order": "none", "layer_thickness_between_outermost_nuclei_Å": 3.62, "layer_strain_when_freed_percent": 0.0, "layer_spacing_in_the_crystal_Å": 6.03, "shortest_contact_between_layers_Å": 3.64}, "structure": {"free_layer": {"layer_group_in_its_standard_setting": "pmma", "cell": {"a": 3.376, "b": 13.569, "gamma": 90.0}, "columns": ["element", "x", "y", "height_Å"], "atoms": [["Pt", 0.0, 0.0, 0.0], ["Pt", 0.0, 0.5, 0.0], ["Ta", 0.5, 0.75, -0.014], ["Ta", 0.5, 0.25, 0.014], ["S", 0.0, 0.25, -1.812], ["S", 0.0, 0.6472, -1.277], ["S", 0.0, 0.8528, -1.277], ["S", 0.5, 0.0824, -1.255], ["S", 0.5, 0.4176, -1.255], ["S", 0.5, 0.5824, 1.255], ["S", 0.5, 0.9176, 1.255], ["S", 0.0, 0.1472, 1.277], ["S", 0.0, 0.3528, 1.277], ["S", 0.0, 0.75, 1.812]], "relaxed_in": "r²SCAN+rVV10"}, "bulk_crystal": {"cell": {"a": 3.376, "b": 12.066, "c": 13.569}, "sites": [["Pt", "4a", 0, 0, 0], ["Ta", "4c", 0, 0.4964, 0.25], ["S", "4c", 0, 0.846, 0.25], ["S", "8f", 0, 0.1026, 0.1486], ["S", "8f", 0, 0.3941, 0.0801]], "relaxed_in": "r²SCAN+rVV10", "starting_structure": "a calculated one from the Open Quantum Materials Database"}}, "ground_state": {"method": "r²SCAN+rVV10", "program": "dft", "energy_above_hull_meV_per_atom": 63, "magnetic_order": "none"}, "run_times": {"this_property": ["r²SCAN+rVV10 single point, 10 runs (14 atoms): from 10 s (64 k-points, cell with vacuum) to 34 s (704 k-points) on 16 vCPUs (AMD EPYC), summing to 3.6 min.", "r²SCAN+rVV10 relaxation in a fixed cell, 3 runs (14 atoms, 64 k-points, cell with vacuum): from 15 s (5 steps) to 27 s (4 steps) on 16 vCPUs (AMD EPYC), summing to 57 s.", "r²SCAN+rVV10 single point with band energies (14 atoms, 64 k-points, bands at 84 k-points, cell with vacuum): 22 s on 16 vCPUs (AMD EPYC).", "Together these used 79 vCPU-minutes."]}}